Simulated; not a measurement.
{"formula": "SrS2O7", "space_group": "P-1", "property": "point defect", "of": {"defect": "O vacancy", "site_is_one_of": [["O", "2i", 0.0764, 0.7949, 0.1769], ["O", "2i", 0.1439, 0.3187, 0.6245], ["O", "2i", 0.122, 0.8065, 0.8165], ["O", "2i", 0.2072, 0.5814, 0.3176], ["O", "2i", 0.2034, 0.5169, 0.8519], ["O", "2i", 0.407, 0.7169, 0.6756], ["O", "2i", 0.4637, 0.1958, 0.0665]]}, "method": {"name": "r²SCAN supercell at one k-point, searched from several starting structures in PBEsol, corrected for its size, and set against HSE06's band edges", "program": "VASP 6.6.1, with our DFT code for the band edges and the permittivity, and pydefect 0.10.1 for the correction", "known_error": "Seven anion vacancies' levels were 0.6 eV from measured ones on average; formation energies were 0.5 eV off for Schottky and Frenkel pairs, nearly all in halides, and a like calculation of neutral oxygen vacancies was 0.8 eV off."}, "notes": ["Only the nearest neighbours are listed, so longer bonds may be left out.", "The remaining notes are on the crystal's structure and ground state.", "The gap in r²SCAN is typically 20 to 30% too narrow, by our tests."], "caution": "Some of these results are doubtful; see the notes after them.", "values": {"stable_charges": null, "transition_levels": null, "formation_energy_with_fermi_level_at_valence_band_top_eV": null, "formation_energy_with_fermi_level_in_mid_gap_eV": null}, "structure": {"cell": {"a": 5.542, "b": 7.751, "c": 9.45, "alpha": 93.94, "beta": 97.18, "gamma": 109.27}, "sites": [["Sr", "1a", 0, 0, 0], ["Sr", "1h", 0.5, 0.5, 0.5], ["S", "2i", 0.0018, 0.6485, 0.2661], ["S", "2i", 0.3262, 0.7289, 0.8148], ["O", "2i", 0.0764, 0.7949, 0.1769], ["O", "2i", 0.1439, 0.3187, 0.6245], ["O", "2i", 0.122, 0.8065, 0.8165], ["O", "2i", 0.2072, 0.5814, 0.3176], ["O", "2i", 0.2034, 0.5169, 0.8519], ["O", "2i", 0.407, 0.7169, 0.6756], ["O", "2i", 0.4637, 0.1958, 0.0665]], "relaxed_in": "r²SCAN", "starting_structure": "a guess, made by putting other elements into another crystal's structure, and relaxing or resizing it with learned potentials"}, "ground_state": {"method": "r²SCAN", "program": "our DFT code", "energy_above_hull_meV_per_atom": 16, "magnetic_order": "none"}, "notes_on_the_results": {"notes": ["Charges from +2 to −2 were calculated, in a supercell of 60 atoms whose images lie 10.9 Å apart. There, at one mean-value k-point, away from Γ, VASP relaxed nine defect structures with PBEsol, and then, with r²SCAN, the best at each charge that the defect held. A relaxation stops, often at its first step in the second functional, once it is predicted to gain under 4 meV more in the first or 8 meV in the second, and that gain is counted. One that runs out of steps may have up to 50 meV left. The size correction (after Kumagai and Oba) uses a static permittivity of 3.9 to 5.3 by axis. Of the seven sites that O has, only three were calculated.", "The band edges are HSE06's, by our DFT code, 7.4 eV apart. Aligned by the mean electrostatic potential, HSE06's valence-band top lies 0.87 eV below r²SCAN's, and its conduction-band bottom 0.22 eV above r²SCAN's, whose gap is 6.33 eV with the supercell's settings. Unless it is said below, a deep level stays put while those edges move, so its depth changes by that edge's shift.", "The defect's levels aren't settled, since at a charge of +2 and −2 the whole cell rearranged. Started from the same rearrangement, the perfect supercell gains nothing that matters in PBEsol, so the rearrangement is the defect's own, and reaches too far for this cell.", "The study goes on without counting those runs of the defect, so none of the numbers below is settled. That leaves no calculated state at a charge of +2 and −2, though one there may be stable. It may lie far lower, so any formation energy below may be far too high, and any charge beyond those that were calculated is a guess. As the Fermi level rises through the gap, the defect's charge goes from +1 to 0, then −1. (+1/0) lies 1.45 eV above the valence-band top and 5.97 eV below the conduction-band bottom. (0/−1) lies 4.78 eV above the valence-band top and 2.64 eV below the conduction-band bottom.", "At a charge of +1, with one unpaired electron and 98% of the atoms' spin on one S and three O, its nearest S (at first 1.45 Å away) moves about 0.3 Å outwards. At a charge of 0, its nearest S (at first 1.45 Å away) moves about 0.25 Å inwards. At a charge of −1, with one unpaired electron and 98% of the atoms' spin on one S and two O, one S atom nearby moves 1.3 Å, and then has 2 O at 1.50 Å.", "Formation energy, not settled: 0.93 eV with the Fermi level in mid-gap (−0.52 eV at the valence-band top and −1.72 eV at the conduction-band bottom), under the conditions of growth that favour the defect most, with a chemical potential, counted from the element at 0 K, of −1.62 eV for O, in equilibrium with elemental S, solid SrS₃O₁₀ (structure by analogy) and solid SrSO₄ from the Materials Project. Under the conditions that favour it least, it costs 0.52 eV more. Where the energy is below zero, the defect would form until it had moved the Fermi level. These energies put the crystal 16 meV per atom above its competing phases of other formulas, which is within the functional's error, so it is taken as level with them, which narrows the chemical potentials' range or fixes them.", "At a charge of −1 the defect can capture a hole from the valence-band top, which frees 4.78 eV. Its luminescence isn't settled, since its levels aren't, so these numbers are only for information. The atoms then move, by 13.7 amu^½ Å in mass-weighted distance, and give 2.26 eV to phonons, so the emission peaks at 2.52 eV. Of that relaxation, 0.53 eV is the correction for the cell's size, mostly for the ions' polarisation beyond it. The motion and its forces are only those within the cell. By the forces that set off that motion, the phonons' mean energy is 55 meV, and so the Huang–Rhys factor is 41. That makes the band 0.83 eV wide at half its height in the cold, and 0.94 eV at 300 K. The two states' parabolas cross 0.70 eV up, which is the classical barrier to capture without light. Any error in HSE06's gap passes into these energies.", "At a charge of +2 and −2 at least one starting structure didn't settle, or rearranged the whole cell, and is left out. It didn't settle on every site, so a lower one may have been missed.", "These further numbers aren't settled. States at a charge of +2 and −2 aren't counted, since the whole cell rearranged. If they are counted, then by r²SCAN's own states, at +2, +1, 0, −1 and −2, (+2/0) lies 1.46 eV above the valence-band top, and (−1/−2) lies 1.40 eV below the conduction-band bottom."]}, "run_times": {"this_property": ["Our DFT code, r²SCAN single point (20 atoms, 24 k-points): 9 s on 4 vCPUs (AMD EPYC).", "Our DFT code, HSE06 single point with band energies (20 atoms, 18 k-points, bands at 4 k-points): 1.8 min on 16 vCPUs (AMD EPYC).", "Our DFT code, r²SCAN single point with band energies (20 atoms, 64 k-points, bands at 4 k-points): 9 s on 16 vCPUs (AMD EPYC).", "Our DFT code, r²SCAN DFPT Γ-point phonons, permittivity and Born charges with their ground state (20 atoms, 24 k-points, further k-points of its own for the field's response): 44 s on 16 vCPUs (AMD EPYC).", "pydefect, finite-size charge corrections, 13 runs: 2 to 3 s each on 4 vCPUs (AMD EPYC), summing to 35 s.", "Its runs, timed or not, include those on the perfect crystal, and any on an element, but not those behind its hull of competing phases."]}}